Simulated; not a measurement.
{"formula": "CrFeNi", "space_group": "I4mm", "property": "plasma frequency and Fermi velocity", "method": {"name": "r²SCAN", "program": "The DFT code and BoltzTraP2 26.3.1", "known_error": "In our tests on 28 metals, its plasma frequencies missed the measured ones by 13% in the median and were mostly too high, most of all in the magnets Fe and FeSn, at 1.7 and 2.6 times the measured."}, "notes": ["BoltzTraP2 interpolated the bands from 525 irreducible k-points. The sums over the Fermi surface are at 300 K, without spin–orbit coupling. The plasma frequency is Drude's, unscreened. All electrons are taken to have one mean free path λ, which isn't calculated. Correlations that make electrons heavier are left out.", "These are the figures of the magnetic order that is given, and can change much with that order.", "The remaining notes are on the crystal's structure and ground state.", "r²SCAN puts the magnetic metals Cr, Fe and Co too low in energy beside many of their compounds, so one that has been made can seem unstable, most of all where that element is among its competing phases.", "r²SCAN can give a metal moments that are too large, or that the real one lacks, and can choose the wrong order."], "caution": "The crystal's structure or ground state is in some doubt; see the notes after the results.", "values": {"plasma_frequency_eV": 2.02, "rms_fermi_velocity_1e5_m_per_s": 2.17, "resistivity_times_mean_free_path_1e-16_ohm_m2": 30.8, "lowest_plasma_frequency_eV": 1.73, "highest_plasma_frequency_eV": 2.15, "resistivity_times_mean_free_path_along_best_axis_1e-16_ohm_m2": 26.7, "resistivity_times_mean_free_path_along_worst_axis_1e-16_ohm_m2": 44.7, "spin_polarisation_of_current_percent": 50}, "structure": {"cell": {"a": 2.993, "c": 7.957}, "sites": [["Cr", "2a", 0, 0, 0], ["Fe", "2a", 0, 0, 0.3338], ["Ni", "2a", 0, 0, 0.6663]], "relaxed_in": "r²SCAN", "starting_structure": "a calculated one from the Alexandria database"}, "ground_state": {"method": "r²SCAN", "program": "dft", "energy_above_hull_meV_per_atom": 214, "magnetic_order": "ferrimagnetic"}, "notes_on_the_results": {"notes": ["The plasma frequency is 2.15 eV in the ab plane and 1.73 along c, with a root mean square of 2.02.", "The resistivity times λ is 26.7 × 10⁻¹⁶ Ω m² in the ab plane and 44.7 along c, with a harmonic mean of 30.8.", "The mean plasma frequency is 1.75 eV for the spin of the positive moments and 1.01 eV for the spin of the negative moments, which add in squares. In these sums the two spins have 0.37 and 0.02 states per eV and atom, with root-mean-square velocities of 1.93 and 4.94 × 10⁵ m/s. With one relaxation time, the current's spin polarisation is 50%, in favour of the spin of the positive moments.", "The remaining notes are on the crystal's structure and ground state.", "The crystal's relaxation moved far from the starting structure."]}, "run_times": {"this_property": ["r²SCAN single point with band energies, 2 runs (3 atoms, 6,561 k-points, spin-polarised): 56 s (bands at 187 k-points) and 66 s (bands at 320 k-points) on 4 vCPUs (Intel Xeon).", "r²SCAN single point with band energies (3 atoms, 6,561 k-points, bands at 525 k-points, spin-polarised): 11 s on 16 vCPUs (Intel Xeon).", "BoltzTraP2, band interpolation and Boltzmann transport, 2 runs (3 atoms, 6 bands): 6 s (187 irreducible k-points) and 6 s (525 irreducible k-points) on 4 vCPUs (AMD EPYC).", "Together these used 12 vCPU-minutes."]}}